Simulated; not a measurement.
{"formula": "HfCo", "space_group": "Pm-3m", "property": "shifts of the vibrations at Γ with pressure", "method": {"name": "harmonic modes at Γ, from force constants by displacements in r²SCAN, in cells with 2% less and more volume, with the shape and atoms relaxed, in the same magnetic order", "program": "The DFT code, with our own scripts for the modes and their slopes", "known_error": "In our only test on a metal, Sb, the slope was nearly twice the measured one, while in 14 insulators without moments, half of 62 measured slopes, all under 10 cm⁻¹ per GPa, were met within 0.4."}, "notes": ["A Grüneisen parameter is −d ln ν/d ln V, and a slope is that times the frequency over the bulk modulus, both at zero pressure and 0 K.", "In our tests on 20 non-magnetic metals in r²SCAN, 1.5 times the k-points along each axis changed the highest line's Grüneisen parameter by 3% or less in 18, and by 10 and 14% in the other two.", "In our tests, two codes' Grüneisen parameters differed by up to 0.15 for lines above 170 cm⁻¹, and mostly by up to 0.4 for those from 90 to 150, and none under 90 was compared.", "The k-points can move a metal's low modes far: in our tests a denser mesh raised one by half in one metal, and made a large imaginary one real in another.", "The values leave out spin–orbit coupling.", "The remaining notes are on the crystal's structure and ground state.", "r²SCAN can give a metal moments that are too large, or that the real one lacks, and can choose the wrong order."], "caution": "Some of these results are doubtful; see the notes after them.", "values": {"highest_mode_slope_cm-1_per_GPa": 2.4, "highest_mode_gruneisen_parameter": 2.0, "least_gruneisen_parameter_of_modes_from_50_cm-1": 2.0, "modes": [{"frequency_cm-1": 182, "symmetry": "T1u", "allowed_in": "infrared", "gruneisen_parameter": 2.0, "slope_cm-1_per_GPa": 2.4, "kinetic_energy_and_motion": "Co 75%, Hf 25%"}], "bulk_modulus_GPa": 151}, "structure": {"cell": {"a": 3.169}, "sites": [["Hf", "1a", 0, 0, 0], ["Co", "1b", 0.5, 0.5, 0.5]], "relaxed_in": "r²SCAN", "starting_structure": "a measured one from the Crystallography Open Database"}, "ground_state": {"method": "r²SCAN", "program": "dft", "energy_above_hull_meV_per_atom": 0, "magnetic_order": "ferromagnetic"}, "notes_on_the_results": {"notes": ["If it's really a metal, free electrons largely hide the infrared lines.", "A separate calculation of its harmonic spectrum, by frozen waves, found no imaginary mode at its own wavevectors."]}, "run_times": {"this_property": ["r²SCAN relaxation in a fixed cell, 3 runs (2 atoms, 6,912 k-points, spin-polarised, 1 step): 14 to 17 s each on 4 vCPUs (AMD EPYC), summing to 47 s.", "r²SCAN finite-difference Γ-point phonons with their ground state, 3 runs (2 atoms, 6,912 k-points, spin-polarised): 34 to 37 s each on 16 vCPUs (AMD EPYC), summing to 1.8 min.", "Together these used 31 vCPU-minutes."]}}